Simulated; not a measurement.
{"formula": "La2CoAuC", "space_group": "P4/mmm", "property": "plasma frequency and Fermi velocity", "method": {"name": "r²SCAN", "program": "The DFT code and BoltzTraP2 26.3.1", "known_error": "In our tests on 28 metals, its plasma frequencies missed the measured ones by 13% in the median and were mostly too high, most of all in the magnets Fe and FeSn, at 1.7 and 2.6 times the measured."}, "notes": ["BoltzTraP2 interpolated the bands from 245 irreducible k-points. The sums over the Fermi surface are at 300 K, without spin–orbit coupling. The plasma frequency is Drude's, unscreened. All electrons are taken to have one mean free path λ, which isn't calculated. Correlations that make electrons heavier are left out.", "These are the figures of the magnetic order that is given, and can change much with that order.", "The remaining notes are on the crystal's structure and ground state.", "r²SCAN puts the magnetic metals Cr, Fe and Co too low in energy beside many of their compounds, so one that has been made can seem unstable, most of all where that element is among its competing phases.", "r²SCAN can give a metal moments that are too large, or that the real one lacks, and can choose the wrong order."], "structure": {"cell": {"a": 5.383, "c": 3.655}, "sites": [["La", "2e", 0, 0.5, 0.5], ["Co", "1a", 0, 0, 0], ["Au", "1c", 0.5, 0.5, 0], ["C", "1b", 0, 0, 0.5]], "relaxed_in": "r²SCAN", "starting_structure": "a calculated one from the Alexandria database"}, "values": {"plasma_frequency_eV": 3.09, "rms_fermi_velocity_1e5_m_per_s": 4.06, "resistivity_times_mean_free_path_1e-16_ohm_m2": 23.4, "lowest_plasma_frequency_eV": 2.84, "highest_plasma_frequency_eV": 3.21, "resistivity_times_mean_free_path_along_best_axis_1e-16_ohm_m2": 22.1, "resistivity_times_mean_free_path_along_worst_axis_1e-16_ohm_m2": 26.6}, "ground_state": {"method": "r²SCAN", "program": "dft", "energy_above_hull_meV_per_atom": 21, "magnetic_order": "antiferromagnetic"}, "notes_on_the_results": {"notes": ["The plasma frequency is 3.21 eV in the ab plane and 2.84 along c, with a root mean square of 3.09. On their own k-mesh, these sums have 0.47 states per eV and atom at the Fermi level.", "The resistivity times λ is 22.1 × 10⁻¹⁶ Ω m² in the ab plane and 26.6 along c, with a harmonic mean of 23.4."]}, "run_times": {"this_property": ["r²SCAN single point with band energies, 5 runs (10 atoms, 512 k-points, spin-polarised): from 14 s (bands at 48 k-points) to 58 s (bands at 320 k-points) on 16 vCPUs (AMD EPYC), summing to 3.0 min.", "BoltzTraP2, band interpolation and Boltzmann transport, 3 runs (10 atoms, 12 bands): from 5 s (48 irreducible k-points) to 8 s (245 irreducible k-points) on 4 vCPUs (AMD EPYC), summing to 18 s.", "Together these used 49 vCPU-minutes."]}}